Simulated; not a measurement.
{"formula": "In3ThI7", "space_group": "Cm", "property": "orbital make-up of the electronic states", "method": {"name": "r²SCAN+rVV10, with Löwdin's projections of the states", "program": "our DFT code", "known_error": "In our tests on 61 crystals, our DFT code and VASP agreed within 0.05 eV on a centre and 1 point on a share nine times in ten, but another choice of orbitals often changes a share by 10 to 60% of itself, and typically moves a centre by 0.1 eV, or by 0.3 for an early metal's d and 0.7 for a metal's p."}, "notes": ["Our DFT code projects the states on free atoms' orbitals, made orthogonal by Löwdin's method, and our own script averages over energy, so counts and shares are approximate.", "A shell's centre is the mean energy of the middle 80% of its filled states, over all its element's atoms, and its marks are the means around their 10% and 90% points. Its count includes its share of the bonds, so a formally empty shell has one too.", "Energies are from the valence-band top, and states are counted down to −12 eV, or −17 for In 5s, In 5p, Th 6d and I 5p. A shell may have gaps between its marks, so its centre is a mean and needn't be a level. Weight in a distant band can pull a mark far out, and the centre too.", "The shares of the highest filled and the lowest empty state are means over any states that are degenerate with them. Those within 0.3 eV can differ, since a flatter band nearby can outweigh that state.", "In reality the 5f states of Th are much changed by spin–orbit coupling and by correlation, which are left out, so their figures are only a rough guide.", "The rest of the states lies in shells that aren't named, such as most elements' outer s, or in no orbital, as between the atoms. Most metals' empty p shells aren't projected on, so their neighbours' counts and shares take in part of that weight.", "The d shell of Th is wide enough to take in part of the neighbours' states, so its weight in the filled states can be too high.", "The f shell of Th is empty in the free atom, so its count is mixed in from other states, and its weight in the filled states depends much on the projection.", "r²SCAN puts the empty f levels of Th too low, so their share of the lowest empty states can be too high.", "These states are calculated without spin–orbit coupling, which would split I 5p, In 5p, Th 5f and Th 6d.", "The remaining notes are on the crystal's structure and ground state.", "The gap of a halide in r²SCAN+rVV10 is typically 25 to 35% too narrow, by our tests."], "caution": "The crystal's structure or ground state is in some doubt; see the notes after the results.", "values": {"filled_shells": {"In 5s": {"electrons_per_atom": 1.9, "centre_eV": -2.92, "lower_mark_eV": -4.9, "upper_mark_eV": -0.4}, "In 5p": {"electrons_per_atom": 1.0, "centre_eV": null, "lower_mark_eV": null, "upper_mark_eV": -1.1}, "Th 6d": {"electrons_per_atom": 2.3, "centre_eV": null, "lower_mark_eV": null, "upper_mark_eV": -1.5}, "Th 5f": {"electrons_per_atom": 0.6, "centre_eV": -1.58, "lower_mark_eV": -2.7, "upper_mark_eV": -0.4}, "I 5p": {"electrons_per_atom": 5.2, "centre_eV": -2.14, "lower_mark_eV": -3.7, "upper_mark_eV": -0.8}}, "shares_within_0.3_eV_of_the_valence_band_top_percent": {"I 5p": 57, "In 5s": 34, "Th 5f": 3, "In 5p": 2, "Th 6d": 2, "the rest": 2}, "shares_within_0.3_eV_of_the_conduction_band_bottom_percent": {"Th 5f": 42, "In 5p": 33, "Th 6d": 14, "I 5p": 4, "In 5s": 1, "the rest": 6}, "shares_of_the_highest_filled_state_percent": {"I 5p": 57, "In 5s": 35, "Th 5f": 4, "In 5p": 1, "Th 6d": 1, "the rest": 2}, "shares_of_the_lowest_empty_state_percent": {"In 5p": 55, "Th 6d": 16, "Th 5f": 14, "I 5p": 3, "In 5s": 2, "the rest": 11}}, "structure": {"cell": {"a": 12.108, "b": 10.02, "c": 9.83, "beta": 128.29}, "sites": [["In", "2a", 0, 0, 0], ["In", "4b", 0.0258, 0.3172, 0.3909], ["Th", "2a", 0.4203, 0, 0.8248], ["I", "2a", 0.0939, 0, 0.4619], ["I", "2a", 0.2624, 0, -0.0257], ["I", "2a", 0.6527, 0, 0.7852], ["I", "4b", 0.1299, 0.3099, 0.149], ["I", "4b", 0.3722, 0.2855, 0.6591]], "relaxed_in": "r²SCAN+rVV10", "starting_structure": "a calculated one from the Alexandria database"}, "ground_state": {"method": "r²SCAN+rVV10", "program": "our DFT code", "energy_above_hull_meV_per_atom": 55, "magnetic_order": "none"}, "notes_on_the_results": {"notes": ["Part of In 5p lies far down, among the s bands, which pull its lower mark down to −12.3 eV, and can pull its centre too, which comes out at −3.84 eV, so neither is given as a value.", "Part of Th 6d lies far down, among the s bands, which pull its lower mark down to −11.1 eV, and can pull its centre too, which comes out at −3.48 eV, so neither is given as a value.", "The remaining notes are on the crystal's structure and ground state.", "The crystal's relaxation moved far from the starting structure."]}, "run_times": {"this_property": ["Our DFT code, r²SCAN+rVV10 single point with density of states (11 atoms, 4×4×4 k-mesh, 8×8×8 k-mesh for the density of states): 4.0 min on 16 vCPUs (Intel Xeon)."]}}